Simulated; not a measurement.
{"formula": "MnNb2Se4", "space_group": "C2/m", "property": "band gap", "method": {"name": "HSE06, without phonons or spin–orbit coupling", "program": "dft", "known_error": "In our tests HSE06 left no gap in two magnets that are measured to have one of about 1 eV or more."}, "notes": ["The calculation keeps the crystal's symmetry, so it could miss a gap that needs orbitals or charges to order, or atoms to pair.", "The remaining notes are on the crystal's structure and ground state.", "Without a U, r²SCAN can turn an insulating sulfide or selenide with moments into a metal, as r²SCAN did GaV₄S₈ in our tests, though most such metals had no gap in HSE06 either.", "r²SCAN can give a metal moments that are too large, or that the real one lacks, and can choose the wrong order."], "structure": {"cell": {"a": 14.09, "b": 3.565, "c": 6.341, "beta": 115.94}, "sites": [["Mn", "2a", 0, 0, 0], ["Nb", "4i", 0.2545, 0, 0.3173], ["Se", "4i", 0.1063, 0, 0.456], ["Se", "4i", 0.3597, 0, 0.0211]], "relaxed_in": "r²SCAN", "starting_structure": "a calculated one from the Alexandria database"}, "values": {"band_gap_eV": 0.0}, "ground_state": {"method": "r²SCAN", "program": "dft", "energy_above_hull_meV_per_atom": 21, "band_gap_eV": 0.0, "magnetic_order": "antiferromagnetic"}, "notes_on_the_results": {"notes": ["The valence and conduction bands overlap, by at least 0.45 eV."]}, "run_times": {"this_property": ["HSE06 single point with band energies, 2 runs (14 atoms, 54 k-points, bands at 10 k-points, spin-polarised): 14 to 33 min each on 16 vCPUs (Intel Xeon).", "PBEsol+U single point, 5 runs (14 atoms, 12 k-points, spin-polarised): 23 s to 2.5 min each on 4 vCPUs, summing to 5.4 min.", "PBEsol+U search for the lowest filling of the orbitals (14 atoms, 12 k-points, spin-polarised, light settings): 3.0 min on 4 vCPUs (Intel Xeon).", "Together these used 13 vCPU-hours."]}}